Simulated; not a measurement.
{"formula": "Mn2I3Br", "space_group": "P3m1", "property": "relaxed structure and formation energy", "method": {"name": "r²SCAN+U+rVV10 (U = 1.7 eV on Mn)", "program": "our DFT code", "known_error": "On oxides and halides with a U in our tests, it missed measured formation enthalpies by 0.03 eV per atom and volumes by 2% on average. Its competing phases and elements may have used any of our builds. Put on one zero, their energies agreed within 0.13 meV per atom in nine of ten, but about one magnetic run in fifty ended in another state."}, "notes": ["A learned potential took the relaxation's first steps, and DFT finished it. No distortion of lower symmetry was looked for, except any that an order of spins or orbitals brings, so the crystal may be unstable against one.", "The values with spin–orbit coupling rest on a further run, with no atom moved and the spins started along c. All the others leave it out. In our tests on six compounds, our DFT code and VASP differed by 0.01 eV per atom on average in the coupling's effect on the formation energy.", "The hull is built from a list of measured and predicted phases of these elements, in the same method. Most of those were relaxed by a learned potential and then loosely by DFT, which in a few left the potential's cell as it was.", "The energies of the metals with a U, and of O₂, F₂ and Cl₂, each have a shift that is fitted to measured formation enthalpies.", "A label such as Mn1 counts that element's sites, in the structure's order.", "The formation energy is relative to Mn's fitted energy, solid I₂ and solid Br₂.", "In our tests on five chlorides and bromides, the gap in r²SCAN with a U was up to 1.5 eV too narrow.", "With spin–orbit coupling a gap in r²SCAN+U+rVV10 is usually too narrow, so it needn't be nearer the real one than the gap without.", "r²SCAN+U+rVV10 can choose the wrong magnetic order, or give one to a crystal that really has none."], "structure": {"cell": {"a": 4.083, "c": 13.379}, "sites": [["Mn", "1a", 0, 0, 0], ["Mn", "1b", "1/3", "2/3", 0.4824], ["I", "1a", 0, 0, 0.3563], ["I", "1b", "1/3", "2/3", 0.8732], ["I", "1c", "2/3", "1/3", 0.6091], ["Br", "1c", "2/3", "1/3", 0.1062]], "relaxed_in": "r²SCAN+U+rVV10 (U = 1.7 eV on Mn)", "before_relaxation": {"source": "a calculated one, made by putting other elements into a structure from the Materials Project or the Crystallography Open Database and relaxing it with the learned potential PET-OMat", "space_group": "Cm", "cell": {"a": 7.101, "b": 4.099, "c": 14.597, "beta": 90.63}, "sites": [["Mn", "2a", 0, 0, 0], ["Mn", "2a", 0.3258, 0, 0.5137], ["I", "2a", 0.3303, 0, 0.8855], ["I", "2a", 0.6699, 0, 0.1148], ["I", "2a", 0.9905, 0, 0.3987], ["Br", "2a", 0.6613, 0, 0.6105]]}}, "values": {"formation_energy_eV_per_atom": -0.938, "energy_above_hull_meV_per_atom": 12, "band_gap_eV": 2.69, "gap_is_direct": false, "least_direct_gap_eV": 3.0, "density_g_per_cm3": 4.91, "volume_Å3_per_atom": 32.19, "magnetic_order": "ferrimagnetic", "kind_of_order_is_decided_in_this_method": true, "net_moment_μB_per_formula_unit": 0.0, "formation_energy_with_spin_orbit_eV_per_atom": -0.924, "band_gap_with_spin_orbit_eV": 2.36, "dimensions_of_bonding": 2, "is_polar": true, "nearest_neighbours_Å": {"Mn–Br": 2.75, "Mn–I": 2.9}, "neighbours": {"Mn1": "3 Br at 2.75 Å and 3 I at 2.90 Å [MnBr₃I₃ octahedron, angles 87 to 96°]", "Mn2": "6 I at 2.90 Å [MnI₆ octahedron]", "I1": "3 Mn at 2.90 Å", "I2": "3 Mn at 2.90 Å", "I3": "3 Mn at 2.90 Å", "Br": "3 Mn at 2.75 Å"}, "lowest_mixture_of_other_formulas": [{"formula": "MnI2", "space_group": "P-3m1", "share_of_atoms": 0.75, "formation_energy_eV_per_atom": -0.848, "structure_is_from": "the Materials Project"}, {"formula": "MnBr2", "space_group": "P-3m1", "share_of_atoms": 0.25, "formation_energy_eV_per_atom": -1.259, "structure_is_from": "the Materials Project"}], "energy_above_that_mixture_meV_per_atom": 12}, "notes_on_the_results": {"notes": ["The crystal's relaxation began in space group Cm with 6 atoms in the primitive cell, and ended within 0.03 Å of the higher symmetry of space group P3m1.", "Through its 3 I and 3 Br, Mn1 shares edges with 6 Mn. Through its 6 I, Mn2 shares edges with 6 Mn.", "The strongest bonds, judged by their lengths, form layers, and the shortest contact between those is I–Br at 4.09 Å.", "Another structure of this formula, one from Alexandria in space group C2/m, lies 3 meV per atom below the crystal, which counts as a tie, and its volume is about 2% larger.", "Its opposed Mn moments are equal, as in an antiferromagnet, and it counts as ferrimagnetic only because no symmetry relates their sites.", "Occupations of the d shells' natural orbitals, out of 1 for each spin, with U = 1.7 eV on Mn: Mn2, majority 1.00 × 5 and minority 0.11 × 2, 0.02 × 3; Mn1, majority 1.00 × 5 and minority 0.10 × 2, 0.02 × 3.", "The band gap runs from the top of the valence bands at A in the spin of the positive moments to the bottom of the conduction bands at M in the other. The least direct gap within one spin lies at M."]}, "run_times": {"relaxation_and_ground_state": ["Our DFT code, r²SCAN+U+rVV10 single point, 16 runs (spin-polarised): from 14 s (6 atoms, 48 k-points, light settings) to 40 s (6 atoms, 128 k-points, light settings) on 4 vCPUs (Intel Xeon), summing to 6.1 min.", "Our DFT code, r²SCAN+U+rVV10 single point, 6 runs (spin-polarised, light settings): from 7 s (12 atoms, 64 k-points) to 78 s (24 atoms, 36 k-points) on 16 vCPUs, summing to 2.4 min.", "Our DFT code, r²SCAN+U+rVV10 relaxation, 7 runs (spin-polarised): from 10 s (6 atoms, 48 k-points, 2 steps) to 31 s (6 atoms, 192 k-points, 3 steps) on 16 vCPUs (Intel Xeon), summing to 2.5 min.", "Our DFT code, r²SCAN+U+rVV10 single point with band energies, 2 runs (6 atoms, 192 k-points, spin-polarised): 24 s (bands at 39 k-points) and 25 s (bands at 113 k-points) on 16 vCPUs (Intel Xeon).", "Our DFT code, r²SCAN+U+rVV10 single point with band energies (6 atoms, 32 k-points, bands at 10 k-points, spin-polarised): 22 s on 4 vCPUs (Intel Xeon).", "Our DFT code, r²SCAN+U+rVV10+SOC single point with band energies, 2 runs (6 atoms, 32 k-points): 18 s (bands at 10 k-points) and 24 s (with a search for the band edges over many further k-points) on 16 vCPUs (Intel Xeon).", "Together these used 2.1 vCPU-hours."]}}